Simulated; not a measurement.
{"formula": "Tl2UPu2S6", "space_group": "C2/m", "property": "Bader charges", "method": {"name": "r²SCAN+rVV10, with Bader's analysis of the density", "program": "our DFT code", "known_error": "In our tests on over 100 crystals, our DFT code's and VASP's mean charges of an element differed by 0.01 e in the median, and by about 0.3 e at most, in perchlorates, where our DFT code's match a calculation with all the electrons."}, "notes": ["A Bader charge is not an oxidation state: in a salt it's usually smaller, and in an alloy it also counts how the atoms share the space.", "Our own script averages the atoms' charges, and gives any maximum of the density on a bond between two like atoms of a non-metal or metalloid to those atoms.", "The values leave out spin–orbit coupling.", "The remaining notes are on the crystal's structure and ground state.", "A partly filled 5f shell has several states in r²SCAN, and a calculation can end in one that is up to 0.1 eV per atom above the lowest, with another gap and another ranking of the magnetic orders.", "The ground state's moments on uranium and plutonium are the spins alone, without the orbital moments that spin–orbit coupling brings. The real moments on uranium and plutonium, and their order, may be quite different, or they may vanish.", "r²SCAN puts the filled 5f levels of uranium and plutonium too high and the empty ones too low, so the real gap may be much wider than r²SCAN's.", "r²SCAN+rVV10 can choose the wrong magnetic order, or give one to a crystal that really has none."], "caution": "The crystal's structure or ground state is in some doubt; see the notes after the results.", "values": {"mean_charges_e": {"Tl": 0.62, "U": 2.1, "Pu": 1.81, "S": -1.16}, "mean_basin_volumes_Å3": {"Tl": 32.1, "U": 19.7, "Pu": 20.6, "S": 30.6}}, "structure": {"cell": {"a": 7.074, "b": 12.232, "c": 7.709, "beta": 108}, "sites": [["Tl", "4g", 0, 0.1699, 0], ["U", "2c", 0, 0, 0.5], ["Pu", "4h", 0, 0.3353, 0.5], ["S", "4i", 0.2572, 0, 0.2992], ["S", "8j", 0.2278, 0.1627, 0.6957]], "relaxed_in": "r²SCAN+rVV10", "starting_structure": "a calculated one from the Alexandria database"}, "ground_state": {"method": "r²SCAN+rVV10", "program": "our DFT code", "energy_above_hull_meV_per_atom": 56, "magnetic_order": "ferromagnetic"}, "notes_on_the_results": {"notes": ["The basins leave out 3% of the cell, where the density is under 0.001 electrons per bohr³.", "The remaining notes are on the crystal's structure and ground state.", "The gap depends on the magnetic order: on the k-points of the final runs in r²SCAN+rVV10, an order with opposed spins at +1.5 meV per U or Pu atom has a gap about 0.5 eV wider than the given order's."]}, "run_times": {"this_property": ["Our DFT code, r²SCAN+rVV10 single point with Bader charges (11 atoms, 135 k-points, spin-polarised): 2.1 min on 16 vCPUs (Intel Xeon)."]}}